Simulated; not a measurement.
{"formula": "Ba3SrMg2Te2O12", "space_group": "R3m", "property": "band gap under pressure", "method": {"name": "r²SCAN, from cells of slightly less and more volume with the shape and atoms relaxed, at 0 K", "program": "dft", "known_error": "In our tests of r²SCAN on nine mostly stiff crystals without moments, the gap's dE/d ln V was on average 1.0 eV from the measured one and its dE/dP 7 meV per GPa, though a soft crystal's error per GPa can be many times that."}, "notes": ["The slopes leave out spin–orbit coupling, which can change them.", "The remaining notes are on the crystal's structure and ground state.", "The gap in r²SCAN is typically 20 to 30% too narrow, by our tests."], "values": {"gap_slope_with_pressure_meV_per_GPa": 59.2, "gap_slope_with_log_volume_eV": -7.59, "least_direct_gap_slope_with_log_volume_eV": null, "hydrostatic_bulk_modulus_GPa": 128}, "structure": {"cell": {"a": 5.719, "c": 27.992}, "sites": [["Ba", "3a", 0, 0, 0], ["Ba", "3a", 0, 0, 0.2495], ["Ba", "3a", 0, 0, 0.4992], ["Sr", "3a", 0, 0, 0.7498], ["Mg", "3a", 0, 0, 0.1242], ["Mg", "3a", 0, 0, 0.6251], ["Te", "3a", 0, 0, 0.3753], ["Te", "3a", 0, 0, 0.8739], ["O", "9b", 0.1579, 0.8421, 0.8335], ["O", "9b", 0.1608, 0.8392, 0.336], ["O", "9b", 0.1739, 0.8261, 0.0815], ["O", "9b", 0.1741, 0.8259, 0.5807]], "relaxed_in": "r²SCAN", "starting_structure": "a calculated one from the Materials Project"}, "ground_state": {"method": "r²SCAN", "program": "dft", "energy_above_hull_meV_per_atom": 5, "band_gap_eV": 3.01, "band_gap_with_spin_orbit_eV": 3.02, "magnetic_order": "none"}, "notes_on_the_results": {"notes": ["With 2% less and more volume (steps of 0.02 in ln V), and the shape and atoms relaxed, the pressure changes by +2.69 and −2.45 GPa, which is a bulk modulus of 128 GPa. Each 1% of volume changes a by 0.33% and c by 0.33%.", "The r²SCAN gap changes by +154 meV when squeezed and by −149 meV when stretched, so dE/d ln V is −7.59 eV and dE/dP is 59.2 meV per GPa.", "The least direct gap is given no slope, since the cell folds the bands of a smaller one."]}, "run_times": {"this_property": ["r²SCAN relaxation in a fixed cell, 5 runs (20 atoms, 196 k-points): from 17 s (1 step) to 33 s (6 steps) on 16 vCPUs (AMD EPYC), summing to 2.0 min.", "r²SCAN single point with band energies, 3 runs (20 atoms, 32 k-points): from 19 s (bands at 20 k-points) to 22 s (bands at 26 k-points) on 4 vCPUs (AMD EPYC), summing to 62 s.", "Together these used 37 vCPU-minutes."]}}